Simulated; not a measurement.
{"formula": "Ba2P7I", "space_group": "P2_1/m", "property": "effective masses", "method": {"name": "r²SCAN+rVV10 without spin–orbit coupling or phonons, as the bare bands' conductivity masses, averaged over each edge's carriers at 300 K", "program": "The DFT code and BoltzTraP2 26.3.1", "known_error": "In our tests against HSE06 with spin–orbit coupling, r²SCAN's mean masses were 8% off for the electrons of 12 semiconductors and 13% off for the holes of nine, which were mostly too light."}, "notes": ["A carrier's mass is the harmonic mean over directions.", "The distance to the next band is the least at one k-point, among the states within 0.1 eV of the edge.", "Coordinates of k are in the reciprocal axes of the conventional cell.", "The remaining notes are on the crystal's structure and ground state.", "The gap in r²SCAN+rVV10 is typically 20 to 30% too narrow, by our tests."], "values": {"electron_mass_mₑ": 0.93, "electron_masses_by_direction_mₑ": {"along b": 0.63, "at 11° from c": 1.0, "at 11° from the normal to the bc plane": 1.4}, "electron_density_of_states_mass_mₑ": 1.6, "effective_density_of_conduction_states_at_300_K_per_cm3": 5.1e+19, "conduction_bottom_at": "zone-boundary point k = (0.5, 0.5, 0)", "distance_to_the_next_conduction_band_eV": 0.0, "hole_mass_mₑ": 0.8, "hole_masses_by_direction_mₑ": {"along b": 0.28, "at 11° from a": 5.9, "at 11° from the normal to the ab plane": 22}, "hole_density_of_states_mass_mₑ": 2.3, "effective_density_of_valence_states_at_300_K_per_cm3": 8.9e+19, "valence_top_at": "zone-boundary point k = (0, 0, 0.5)", "distance_to_the_next_valence_band_eV": 0.04}, "structure": {"cell": {"a": 6.385, "b": 6.923, "c": 12.073, "beta": 95.99}, "sites": [["Ba", "2e", 0.0744, 0.25, 0.361], ["Ba", "2e", 0.302, 0.25, 0.9507], ["P", "2e", 0.4984, 0.25, 0.5519], ["P", "2e", 0.8344, 0.25, 0.5937], ["P", "2e", 0.8361, 0.25, 0.775], ["P", "4f", 0.3682, 0.5054, 0.1995], ["P", "4f", 0.3648, 0.0809, 0.6855], ["I", "2e", 0.8438, 0.25, 0.0864]], "relaxed_in": "r²SCAN+rVV10", "starting_structure": "a calculated one from the Materials Project"}, "ground_state": {"method": "r²SCAN+rVV10", "program": "dft", "energy_above_hull_meV_per_atom": 0, "magnetic_order": "none"}, "notes_on_the_results": {"notes": ["Two bands meet at the conduction bottom."]}, "run_times": {"this_property": ["r²SCAN+rVV10 single point with band energies, 6 runs (20 atoms, 24 k-points): from 10 s (bands at 38 k-points) to 58 s (bands at 254 k-points) on 16 vCPUs (AMD EPYC), summing to 3.4 min.", "BoltzTraP2, band interpolation and Boltzmann transport (20 atoms, 8 bands, 770 irreducible k-points): 27 s on 4 vCPUs (AMD EPYC).", "Together these used 55 vCPU-minutes."]}}